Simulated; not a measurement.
{"formula": "Cr2Pd9Cu", "space_group": "P4/mmm", "property": "plasma frequency and Fermi velocity", "method": {"name": "r²SCAN", "program": "The DFT code and BoltzTraP2 26.3.1", "known_error": "In our tests on 28 metals, its plasma frequencies missed the measured ones by 13% in the median and were mostly too high, most of all in the magnets Fe and FeSn, at 1.7 and 2.6 times the measured."}, "notes": ["BoltzTraP2 interpolated the bands from 7200 irreducible k-points. The sums over the Fermi surface are at 300 K, without spin–orbit coupling. The plasma frequency is Drude's, unscreened. All electrons are taken to have one mean free path λ, which isn't calculated. Correlations that make electrons heavier are left out.", "These are the figures of the magnetic order that is given, and can change much with that order.", "The remaining notes are on the crystal's structure and ground state.", "r²SCAN puts the magnetic metals Cr, Fe and Co too low in energy beside many of their compounds, so one that has been made can seem unstable, most of all where that element is among its competing phases.", "r²SCAN can give a metal moments that are too large, or that the real one lacks, and can choose the wrong order."], "structure": {"cell": {"a": 3.879, "c": 11.602}, "sites": [["Cr", "2g", 0, 0, 0.3308], ["Pd", "1c", 0.5, 0.5, 0], ["Pd", "2e", 0, 0.5, 0.5], ["Pd", "2h", 0.5, 0.5, 0.3321], ["Pd", "4i", 0, 0.5, 0.1643], ["Cu", "1a", 0, 0, 0]], "relaxed_in": "r²SCAN", "starting_structure": "a calculated one from the Alexandria database"}, "values": {"plasma_frequency_eV": 3.58, "rms_fermi_velocity_1e5_m_per_s": 2.32, "resistivity_times_mean_free_path_1e-16_ohm_m2": 10.6, "lowest_plasma_frequency_eV": 3.08, "highest_plasma_frequency_eV": 3.81, "resistivity_times_mean_free_path_along_best_axis_1e-16_ohm_m2": 9.46, "resistivity_times_mean_free_path_along_worst_axis_1e-16_ohm_m2": 13.7}, "ground_state": {"method": "r²SCAN", "program": "dft", "energy_above_hull_meV_per_atom": 6, "magnetic_order": "antiferromagnetic"}, "notes_on_the_results": {"notes": ["The plasma frequency is 3.81 eV in the ab plane and 3.08 along c, with a root mean square of 3.58. On their own k-mesh, these sums have 1.33 states per eV and atom at the Fermi level.", "The resistivity times λ is 9.46 × 10⁻¹⁶ Ω m² in the ab plane and 13.7 along c, with a harmonic mean of 10.6."]}, "run_times": {"this_property": ["r²SCAN single point with band energies, 78 runs (24 atoms, 294 k-points, spin-polarised): from 42 s (bands at 32 k-points) to 5.0 min (bands at 184 k-points) on 16 vCPUs, summing to 2.9 h.", "BoltzTraP2, band interpolation and Boltzmann transport, 6 runs (24 atoms, 44 bands): from 8 s (32 irreducible k-points) to 71 s (2,736 irreducible k-points) on 4 vCPUs (AMD EPYC), summing to 2.1 min.", "BoltzTraP2, band interpolation and Boltzmann transport (24 atoms, 44 bands, 7,200 irreducible k-points): 5.0 min on 32 vCPUs (Intel Xeon).", "Together these used 50 vCPU-hours."]}}